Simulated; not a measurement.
{"formula": "K2Cu2PdCl6", "space_group": "C2/m", "property": "relaxed structure and formation energy", "method": {"name": "r²SCAN+rVV10", "program": "dft"}, "notes": ["A learned potential took the relaxation's first steps, and DFT finished it. No distortion of lower symmetry was looked for, except any that an order of spins or orbitals brings, so the crystal may be unstable against one.", "The hull is built from a list of measured and predicted phases of these elements, in the same method. Most of those were relaxed by a learned potential and then loosely by DFT, which in a few left the potential's cell as it was.", "In our tests the cohesive energies of 22 transition metals missed by 0.4 eV per atom on average, and a compound carries its elements' errors in proportion.", "A label such as Cl1 counts that element's sites, in the structure's order.", "The formation energy is relative to bcc K, fcc Cu, fcc Pd (ferromagnetic in r²SCAN+rVV10, unlike the real metal; the moments lower that metal by about 10 meV per Pd atom) and Cl₂ molecules.", "Our list of phases has no other structure of this formula, so none was compared.", "r²SCAN binds monovalent Cu in halides too weakly against divalent Cu and the metal, by 0.3 to 0.5 eV for each Cu atom in our tests against measurement. So it makes the real CuCl, CuBr and CuI unstable, and halides with less Cu too stable.", "r²SCAN+rVV10 puts Cu's and Ag's filled d levels too high, so such a compound's gap is typically 1 to 2 eV too narrow, and can close."], "caution": "Some of these results are doubtful; see the notes after them.", "values": {"formation_energy_eV_per_atom": -1.264, "energy_above_hull_meV_per_atom": 33, "cohesive_energy_eV_per_atom": 3.3, "band_gap_eV": 0.68, "gap_is_direct": false, "least_direct_gap_eV": 0.74, "density_g_per_cm3": 3.36, "volume_Å3_per_atom": 23.55, "magnetic_order": "none", "dimensions_of_bonding": 3, "is_polar": false, "nearest_neighbours_Å": {"Cu–Cl": 2.19, "Pd–Cl": 2.32, "K–Cl": 3.09}, "neighbours": {"K": "8 Cl at 3.09 to 3.43 Å", "Cu": "3 Cl (1 at 2.19 and 2 at 2.24 Å) and 1 Cu at 2.68 Å [CuCl₃ trigonal plane]", "Pd": "4 Cl at 2.32 Å [PdCl₄ square]", "Cl1": "1 Cu at 2.19 Å and 4 K (1 at 3.09, 1 at 3.23 and 2 at 3.43 Å)", "Cl2": "1 Cu at 2.24 Å, 1 Pd at 2.32 Å (Cu–Cl–Pd 111°) and 2 K at 3.28 and 3.36 Å"}, "shortest_distances_of_other_pairs_Å": {"K–Pd": 3.57, "Cu–Pd": 3.77}, "lowest_mixture_of_other_formulas": [{"formula": "K2PdCl4", "space_group": "P4/mmm", "share_of_atoms": 0.424, "formation_energy_eV_per_atom": -1.659, "structure_is_from": "the Materials Project"}, {"formula": "KCuCl3", "space_group": "P2_1/c", "share_of_atoms": 0.303, "formation_energy_eV_per_atom": -1.425, "structure_is_from": "the Materials Project"}, {"formula": "Cu3Cl4", "space_group": "I-42m", "share_of_atoms": 0.212, "formation_energy_eV_per_atom": -0.725, "structure_is_from": "OQMD"}, {"formula": "PdCu", "space_group": "Pm-3m", "share_of_atoms": 0.061, "formation_energy_eV_per_atom": -0.121, "structure_is_from": "the Materials Project"}], "energy_above_that_mixture_meV_per_atom": 33}, "structure": {"cell": {"a": 13.45, "b": 6.787, "c": 5.772, "beta": 100.42}, "sites": [["K", "4i", 0.2113, 0, 0.7031], ["Cu", "4i", 0.4736, 0, 0.2649], ["Pd", "2a", 0, 0, 0], ["Cl", "4i", 0.3086, 0, 0.2306], ["Cl", "8j", 0.0746, 0.2385, 0.2634]], "relaxed_in": "r²SCAN+rVV10", "before_relaxation": {"source": "a calculated one from the Alexandria database", "space_group": "C2/m", "cell": {"a": 13.897, "b": 6.826, "c": 6.271, "beta": 105.72}, "sites": [["K", "4i", 0.218, 0, 0.7014], ["Cu", "4i", 0.4662, 0, 0.274], ["Pd", "2a", 0, 0, 0], ["Cl", "4i", 0.3033, 0, 0.2244], ["Cl", "8j", 0.0669, 0.2402, 0.268]]}}, "notes_on_the_results": {"notes": ["With a gap as narrow as this crystal's, r²SCAN+rVV10 can put the wrong valley lowest, as it does in Ge.", "Through its 3 Cl, Cu shares corners with 2 Pd. Through its 4 Cl, Pd shares corners with 4 Cu. That count leaves out K.", "No lower state came from starting with parallel or opposed spins.", "The band gap is indirect, from the zone-boundary point k = (0, 0, 0.5) to the zone-boundary point k = (0.5, 0.5, −0.5). The least direct gap lies at the zone-boundary point k = (0.5, 0.5, −0.5). Here k is in the reciprocal axes of the conventional cell."], "on_the_method": {"known_error": "On compounds with a large volume per atom in our tests, it missed measured formation enthalpies by 0.06 eV per atom and volumes by 1.7% on average. Its competing phases and elements may have used any of our builds. Put on one zero, their energies agreed within 0.13 meV per atom in nine of ten, but about one magnetic run in fifty ended in another state."}}, "run_times": {"relaxation_and_ground_state": ["The learned potential PET-MAD, first guess at the structure, which DFT may not use (11 atoms): 8 s on 4 vCPUs (AMD EPYC).", "r²SCAN+rVV10 single point, 3 runs (11 atoms, 48 k-points): from 14 s (light settings) to 32 s (spin-polarised, light settings) on 4 vCPUs (Intel Xeon), summing to 64 s.", "r²SCAN+rVV10 single point, 2 runs (11 atoms): 7 s (192 k-points) and 8 s (189 k-points) on 16 vCPUs (Intel Xeon).", "r²SCAN+rVV10 relaxation (11 atoms, 75 k-points, 6 steps): 8 s on 16 vCPUs (Intel Xeon).", "r²SCAN+rVV10 single point with band energies, 2 runs (11 atoms, 96 k-points): 8 s (bands at 39 k-points) and 12 s (bands at 159 k-points) on 16 vCPUs (Intel Xeon).", "Together these used 16 vCPU-minutes."]}}